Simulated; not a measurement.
{"formula": "La5Co2", "space_group": "C2/c", "property": "orbital make-up of the electronic states", "method": {"name": "r²SCAN, with Löwdin's projections of the states", "program": "our DFT code", "known_error": "In our tests on 61 crystals, our DFT code and VASP agreed within 0.05 eV on a centre and 1 point on a share nine times in ten, but another choice of orbitals often changes a share by 10 to 60% of itself, and typically moves a centre by 0.1 eV, or by 0.3 for an early metal's d and 0.7 for a metal's p."}, "notes": ["Our DFT code projects the states on free atoms' orbitals, made orthogonal by Löwdin's method, and our own script averages over energy, so counts and shares are approximate.", "A shell's centre is the mean energy of the middle 80% of its filled states, over all its element's atoms, and its marks are the means around their 10% and 90% points. Its count includes its share of the bonds, so a formally empty shell has one too.", "Energies are from the Fermi level, and states are counted down to −12 eV, or −17 for La 5d. A shell may have gaps between its marks, so its centre is a mean and needn't be a level. Weight in a distant band can pull a mark far out, and the centre too.", "Densities of states are of both spins, and are converged to about 5%, except beside narrow peaks and in dips. Those at the Fermi level are averaged over about 0.1 eV, so beside a steep edge they take in its tail.", "The rest of the states lies in shells that aren't named, such as most elements' outer s, or in no orbital, as between the atoms. Most metals' empty p shells aren't projected on, so their neighbours' counts and shares take in part of that weight.", "The d shell of La is wide enough to take in part of the neighbours' states, so its weight in the filled states and at the Fermi level can be too high.", "The f shell of La is empty in the free atom, so its count is mixed in from other states, and its weight in the filled states and at the Fermi level depends much on the projection.", "The remaining notes are on the crystal's structure and ground state.", "r²SCAN puts the magnetic metals Cr, Fe and Co too low in energy beside many of their compounds, so one that has been made can seem unstable, most of all where that element is among its competing phases."], "values": {"filled_shells": {"La 5d": {"electrons_per_atom": 2.3, "centre_eV": -1.49, "lower_mark_eV": -2.6, "upper_mark_eV": -0.3}, "La 4f": {"electrons_per_atom": 0.2, "centre_eV": -1.37, "lower_mark_eV": -2.3, "upper_mark_eV": -0.3}, "Co 3d": {"electrons_per_atom": 7.9, "centre_eV": -1.72, "lower_mark_eV": -2.3, "upper_mark_eV": -1.0}}, "states_at_the_fermi_level_per_eV_per_atom": 0.8, "mean_states_per_eV_per_atom_in_ranges_from_the_fermi_level": {"−1.5 to 0 eV": 1.25, "−0.3 to 0 eV": 0.85, "0 to 0.3 eV": 1.03, "0 to 1.5 eV": 1.27}, "shares_at_the_fermi_level_percent": {"La 5d": 64, "Co 3d": 16, "La 4f": 6, "the rest": 15}, "states_at_the_fermi_level_per_eV_per_atom_of_its_element": {"La 5d": 0.72, "La 4f": 0.071, "Co 3d": 0.44}}, "structure": {"cell": {"a": 16.585, "b": 6.858, "c": 7.046, "beta": 92.93}, "sites": [["La", "4e", 0, 0.0842, 0.25], ["La", "8f", 0.092, 0.3728, 0.883], ["La", "8f", 0.2156, 0.0705, 0.3478], ["Co", "8f", 0.1095, 0.2163, 0.5921]], "relaxed_in": "r²SCAN", "starting_structure": "a calculated one from the Alexandria database"}, "ground_state": {"method": "r²SCAN", "program": "our DFT code", "energy_above_hull_meV_per_atom": 29, "magnetic_order": "none"}, "notes_on_the_results": {"notes": ["Within 1.5 eV of the Fermi level the density of states, per eV and atom and averaged over about 0.1 eV, is highest (2.53) at −1.40 eV. It stays above half of that from −2.38 to −1.18 eV, which reaches beyond those 1.5 eV. Within 1.5 eV of the Fermi level it is lowest (0.80) at the Fermi level."]}, "run_times": {"this_property": ["Our DFT code, r²SCAN single point with density of states (14 atoms, 180 k-points, 1,210-point k-mesh for the density of states): 1.7 min on 16 vCPUs (AMD EPYC)."]}}